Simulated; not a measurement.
{"formula": "La6MnGe2S14", "space_group": "P3", "property": "relaxed structure and formation energy", "method": {"name": "r²SCAN", "program": "dft", "known_error": "On compounds other than oxides and halides in our tests, it missed measured formation enthalpies by 0.06 eV per atom and volumes by 1.6% on average. Its competing phases and elements may have used any of our builds. Put on one zero, their energies agreed within 0.13 meV per atom in nine of ten, but about one magnetic run in fifty ended in another state."}, "notes": ["A learned potential took the relaxation's first steps, and DFT finished it. No distortion of lower symmetry was looked for, except any that an order of spins or orbitals brings, so the crystal may be unstable against one.", "The hull is built from a list of measured and predicted phases of these elements, in the same method. Most of those were relaxed by a learned potential and then loosely by DFT, which in a few left the potential's cell as it was.", "In our tests the cohesive energies of 22 transition metals missed by 0.4 eV per atom on average, and a compound carries its elements' errors in proportion.", "A label such as La1 counts that element's sites, in the structure's order.", "Our list of phases has no other structure of this formula, so none was compared.", "Its gap is called direct or indirect in the zone of the magnetic cell, which is twice as large as the crystal's primitive cell and folds its bands.", "r²SCAN can choose the wrong magnetic order, or give one to a crystal that really has none."], "caution": "Some of these results are doubtful; see the notes after them.", "values": {"formation_energy_eV_per_atom": -1.905, "energy_above_hull_meV_per_atom": 0, "cohesive_energy_eV_per_atom": 5.21, "band_gap_eV": 1.79, "gap_is_direct": false, "least_direct_gap_eV": 1.84, "density_g_per_cm3": 4.5, "volume_Å3_per_atom": 23.76, "magnetic_order": "antiferromagnetic", "kind_of_order_is_decided_in_this_method": true, "net_moment_μB_per_formula_unit": 0.0, "dimensions_of_bonding": 3, "is_polar": true, "nearest_neighbours_Å": {"Ge–S": 2.18, "Mn–S": 2.62, "La–S": 2.87}, "neighbours": {"La1": "8 S at 2.87 to 3.24 Å and 1 Mn at 3.55 Å", "La2": "8 S at 2.88 to 3.13 Å", "Mn": "6 S (3 at 2.62 and 3 at 2.63 Å) and 6 La (3 at 3.55 and 3 at 3.61 Å) [MnS₆ octahedron, angles 85 to 95°]", "Ge1 and Ge2": "4 S at 2.18 to 2.23 Å [GeS₄ tetrahedron, angles 106 to 113°]", "S1, S2, S4 and S6": "1 Ge at 2.18 to 2.23 Å and 3 La at 2.94 to 3.10 Å", "S3 and S5": "1 Mn at 2.62 to 2.63 Å and 4 La at 2.87 to 3.24 Å"}, "shortest_distances_of_other_pairs_Å": {"La–Ge": 3.74}, "lowest_mixture_of_other_formulas": [{"formula": "La2GeS5", "space_group": "P2_1/c", "share_of_atoms": 0.696, "formation_energy_eV_per_atom": -1.771, "structure_is_from": "the Materials Project"}, {"formula": "La2S3", "space_group": "Pnma", "share_of_atoms": 0.217, "formation_energy_eV_per_atom": -2.517, "structure_is_from": "the Materials Project"}, {"formula": "MnS", "space_group": "F-43m", "share_of_atoms": 0.087, "formation_energy_eV_per_atom": -1.12, "structure_is_from": "the Materials Project"}], "energy_above_that_mixture_meV_per_atom": -29}, "structure": {"cell": {"a": 10.392, "c": 5.843}, "sites": [["La", "3d", 0.1245, 0.3567, 0], ["La", "3d", 0.3563, 0.2307, 0.5061], ["Mn", "1a", 0, 0, 0.2395], ["Ge", "1b", "1/3", "2/3", 0.5827], ["Ge", "1c", "2/3", "1/3", 0.0909], ["S", "1b", "1/3", "2/3", 0.2103], ["S", "1c", "2/3", "1/3", 0.7178], ["S", "3d", 0.0864, 0.2436, 0.4753], ["S", "3d", 0.1089, 0.5883, 0.732], ["S", "3d", 0.2435, 0.1595, 0], ["S", "3d", 0.5216, 0.1084, 0.2381]], "relaxed_in": "r²SCAN", "before_relaxation": {"source": "a guess, made by putting other elements into another crystal's structure, and relaxing or resizing it with learned potentials", "space_group": "P3", "cell": {"a": 10.399, "c": 5.838}, "sites": [["La", "3d", 0.1235, 0.3563, 0], ["La", "3d", 0.3558, 0.2318, 0.5042], ["Mn", "1a", 0, 0, 0.2378], ["Ge", "1b", "1/3", "2/3", 0.5829], ["Ge", "1c", "2/3", "1/3", 0.0904], ["S", "1b", "1/3", "2/3", 0.2103], ["S", "1c", "2/3", "1/3", 0.7173], ["S", "3d", 0.0849, 0.242, 0.4749], ["S", "3d", 0.1091, 0.5892, 0.7322], ["S", "3d", 0.242, 0.1591, 0.0001], ["S", "3d", 0.5209, 0.1087, 0.2381]]}}, "notes_on_the_results": {"notes": ["The lowest orders that were compared lie within 1 meV per magnetic atom of each other, so in this method the crystal would order only below about 10 K, if at all, unless other pairs of spins couple more strongly.", "Through its 8 S, each La shares faces with 2 La and 1 Mn, edges with 4 La and 1 Ge, and corners with 6 La, 1 Mn and 2 Ge. Through its 6 S, Mn shares faces with 6 La, and corners with 6 La. Through its 4 S, each Ge shares edges with 3 La, and corners with 6 La.", "The formation energy is relative to double hcp La, antiferromagnetic δ-Mn (lower in r²SCAN than its usual form), diamond Ge and orthorhombic S₈.", "The MnS in the mixture lies 45 meV per atom below its usual form, which is in space group Fm-3m (COD 9008675).", "The relaxed crystal is itself among the listed phases, one built by analogy with a form of Ho₆MnGe₂S₁₄.", "Without a U, the gap in r²SCAN of a compound with moments on an open d shell can be several times too narrow."]}, "run_times": {"relaxation_and_ground_state": ["The learned potential PET-OMat, first guess at the structure, which DFT may not use (23 atoms): 11 s on 4 vCPUs (Intel Xeon).", "r²SCAN single point, 2 runs (23 atoms, 24 k-points, spin-polarised): 22 s (light settings) and 43 s on 4 vCPUs (AMD EPYC).", "r²SCAN single point, 6 runs (spin-polarised): from 16 s (46 atoms, 12 k-points, light settings) to 2.1 min (46 atoms, 64 k-points) on 16 vCPUs (AMD EPYC), summing to 4.3 min.", "r²SCAN relaxation (23 atoms, 24 k-points, spin-polarised, 6 steps): 29 s on 16 vCPUs (AMD EPYC).", "r²SCAN single point with band energies, 3 runs (46 atoms, 64 k-points, spin-polarised): from 3.6 min (bands at 15 k-points) to 8.2 min (bands at 82 k-points) on 16 vCPUs (AMD EPYC), summing to 17 min.", "Together these used 5.8 vCPU-hours."]}}